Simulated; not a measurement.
{"formula": "C2H8Cl6CuNZr", "space_group": "P2_1/c", "property": "spin–orbit splittings at the band edges", "method": {"name": "r²SCAN with spin–orbit coupling", "program": "dft", "known_error": "In our tests on 11 semiconductors with no atom heavier than tellurium, r²SCAN's split-off energies were typically 5% under the measured ones (in Carrier and Wei, arXiv:cond-mat/0403409), while its gaps are usually too narrow, and its spin splittings have had only one test against measurement (Sakano et al., arXiv:1205.3005)."}, "notes": ["The bands, and so the gap, were made self-consistent with spin–orbit coupling, with no atom moved.", "The crystal has an inversion, which with time reversal keeps every level twofold, so no band's spins are split.", "The remaining notes are on the crystal's structure and ground state.", "r²SCAN binds monovalent Cu in halides too weakly against divalent Cu and the metal, by 0.3 to 0.5 eV for each Cu atom in our tests against measurement. So it makes the real CuCl, CuBr and CuI unstable, and halides with less Cu too stable.", "r²SCAN+rVV10 puts Cu's and Ag's filled d levels too high, so such a compound's gap is typically 0.6 to 1.1 eV too narrow, and can close."], "values": {"r²SCAN_gap_without_the_coupling_eV": 2.41, "r²SCAN_gap_with_the_coupling_eV": 2.38, "valence_top_at": "Γ", "conduction_bottom_at": "Γ", "valence_spin_splitting_meV": 0, "valence_spin_splitting_coefficient_α_eV_Å": 0, "conduction_spin_splitting_meV": 0, "conduction_spin_splitting_coefficient_α_eV_Å": 0}, "structure": {"cell": {"a": 10.099, "b": 9.415, "c": 12.44, "beta": 109.29}, "sites": [["N", "4e", 0.1695, 0.1893, 0.3027], ["H", "4e", 0.0954, 0.2317, 0.7793], ["H", "4e", 0.115, 0.0957, 0.2973], ["H", "4e", 0.1742, 0.1675, 0.136], ["H", "4e", 0.1959, 0.2021, 0.477], ["H", "4e", 0.3006, 0.2114, 0.7246], ["H", "4e", 0.3382, 0.1236, 0.4437], ["H", "4e", 0.3251, 0.1012, 0.2448], ["H", "4e", 0.313, 0.1887, 0.9313], ["Cu", "4e", 0.2411, 0.6975, 0.232], ["Zr", "4e", 0.2532, 0.7427, 0.5009], ["C", "4e", 0.2484, 0.1866, 0.2207], ["C", "4e", 0.2612, 0.2087, 0.423], ["Cl", "4e", 0.0547, 0.5992, 0.8969], ["Cl", "4e", 0.094, 0.6516, 0.6056], ["Cl", "4e", 0.1495, 0.5615, 0.3441], ["Cl", "4e", 0.3576, 0.5674, 0.1416], ["Cl", "4e", 0.3915, 0.6649, 0.8826], ["Cl", "4e", 0.4294, 0.5737, 0.5988]], "relaxed_in": "r²SCAN+rVV10", "starting_structure": "a measured one from the Crystallography Open Database"}, "ground_state": {"method": "r²SCAN+rVV10", "program": "dft", "energy_above_hull_meV_per_atom": 39, "magnetic_order": "none"}, "notes_on_the_results": {"notes": ["Without the coupling, neither edge is a threefold level that lies clear of the other bands, so no split-off energy is given."]}, "run_times": {"this_property": ["r²SCAN single point, 2 runs (76 atoms): 14 s (12 k-points) and 22 s (36 k-points) on 16 vCPUs.", "r²SCAN single point with band energies, 3 runs (76 atoms, 12 k-points): from 20 s (bands at 18 k-points) to 38 s (bands at 49 k-points) on 16 vCPUs (AMD EPYC), summing to 90 s.", "r²SCAN+SOC single point with band energies (76 atoms, 12 k-points, with a search for the band edges over many further k-points): 74 s on 16 vCPUs (AMD EPYC).", "Together these used 53 vCPU-minutes."]}}